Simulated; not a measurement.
{"formula": "Mg4Rh3Pt", "space_group": "I4/mmm", "property": "plasma frequency and Fermi velocity", "method": {"name": "r²SCAN", "program": "The DFT code and BoltzTraP2 26.3.1", "known_error": "In our tests on 28 metals, its plasma frequencies missed the measured ones by 13% in the median and were mostly too high, most of all in the magnets Fe and FeSn, at 1.7 and 2.6 times the measured."}, "notes": ["BoltzTraP2 interpolated the bands from 1066 irreducible k-points. The sums over the Fermi surface are at 300 K, without spin–orbit coupling. The plasma frequency is Drude's, unscreened. All electrons are taken to have one mean free path λ, which isn't calculated. Correlations that make electrons heavier are left out."], "values": {"plasma_frequency_eV": 6.24, "rms_fermi_velocity_1e5_m_per_s": 7.53, "resistivity_times_mean_free_path_1e-16_ohm_m2": 9.88, "lowest_plasma_frequency_eV": 6.11, "highest_plasma_frequency_eV": 6.31, "resistivity_times_mean_free_path_along_best_axis_1e-16_ohm_m2": 9.58, "resistivity_times_mean_free_path_along_worst_axis_1e-16_ohm_m2": 10.5}, "structure": {"cell": {"a": 4.378, "c": 12.408}, "sites": [["Mg", "8g", 0, 0.5, 0.1264], ["Rh", "2a", 0, 0, 0], ["Rh", "4e", 0, 0, 0.2501], ["Pt", "2b", 0, 0, 0.5]], "relaxed_in": "r²SCAN", "starting_structure": "a calculated one from the Alexandria database"}, "ground_state": {"method": "r²SCAN", "program": "dft", "energy_above_hull_meV_per_atom": 1, "magnetic_order": "none"}, "notes_on_the_results": {"notes": ["The plasma frequency is 6.31 eV in the ab plane and 6.11 along c, with a root mean square of 6.24. On their own k-mesh, these sums have 0.39 states per eV and atom at the Fermi level.", "The resistivity times λ is 9.58 × 10⁻¹⁶ Ω m² in the ab plane and 10.5 along c, with a harmonic mean of 9.88."]}, "run_times": {"this_property": ["r²SCAN single point with band energies, 2 runs (8 atoms, 400 k-points): 14 s (bands at 87 k-points) and 19 s (bands at 161 k-points) on 4 vCPUs (AMD EPYC).", "r²SCAN single point with band energies, 5 runs (8 atoms, 400 k-points): from 11 s (bands at 320 k-points) to 16 s (bands at 1,066 k-points) on 16 vCPUs (AMD EPYC), summing to 60 s.", "BoltzTraP2, band interpolation and Boltzmann transport, 4 runs (8 atoms): from 10 s (6 bands, 380 irreducible k-points) to 20 s (7 bands, 1,066 irreducible k-points) on 4 vCPUs (AMD EPYC), summing to 62 s.", "Together these used 22 vCPU-minutes."]}}